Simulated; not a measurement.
{"material": "amorphous Ta₇₁Ti₂₉ oxide", "nominal_atomic_percent": {"O": 70.19, "Ta": 21.16, "Ti": 8.64}, "how_its_cells_were_made": "The learned potential PET-MAD-S 1.6 cooled 6 melts of about 104 atoms (starting temperature 3900 to 4500 K) at 86 to 98 K/ps, with its pressure corrected to DFT's, to 45% of their starting temperature, and then to 300 K in a few ps. VASP, in r²SCAN+rVV10 without spin, then relaxed each glass's atoms and volume at 0 K. Springs kept the hot anions from pairing. So fast a quench leaves more disorder than a real glass has, and the composition may really crystallise or unmix.", "cell": "Number 5 of 6. One cell's values scatter about the glass's.", "atoms_in_the_cell": {"O": 73, "Ta": 22, "Ti": 9}, "structure": {"method": "A learned potential's quench, last relaxed in r²SCAN+rVV10 by our DFT code.", "cubic_cell_side_angstrom": 11.179, "positions_angstrom": {"O": [[10.55, 9.69, 0.06], [2.94, 6.45, 9.39], [1.04, 0.1, 1.6], [8.24, 9.32, 4.44], [4.61, 10.77, 8.02], [4.59, 7.64, 0.48], [5.17, 10.2, 0.73], [1.05, 8.26, 2.33], [3.42, 8.98, 9.37], [2.81, 2.26, 7.89], [6.8, 5.21, 6.99], [9.16, 5.34, 8.39], [10.19, 0.82, 10.51], [7.82, 0.63, 9.41], [2.52, 7.74, 4.64], [7.67, 4.1, 2.06], [5.08, 10.34, 4.77], [2.32, 7.65, 7.33], [1.3, 1.53, 10.07], [9.02, 6.11, 3.08], [2.34, 4.08, 10.09], [5.07, 1.14, 10.11], [3.97, 1.38, 5.89], [7.9, 1.94, 0.41], [3.47, 0.68, 2.94], [2.44, 4.75, 4.99], [10.9, 7.71, 4.56], [7.55, 3.81, 4.77], [4.88, 3.68, 5.56], [4.39, 4.96, 0.33], [8.93, 9.28, 8.84], [7.88, 9.74, 0.39], [8.63, 1.86, 3.25], [11.09, 7.36, 8.87], [9.37, 0.41, 5.74], [2.58, 3.51, 2.47], [1.11, 10.57, 4.32], [10.62, 3.18, 8.93], [3.06, 6.25, 2.37], [6.08, 1.74, 7.56], [0.99, 9.89, 9.28], [0.54, 5.42, 3.16], [7.96, 3.29, 9.23], [3.48, 9.2, 2.46], [9.46, 8.54, 2.34], [5.32, 6.18, 9.01], [4.99, 5.22, 3.5], [1.57, 7.91, 11.16], [3.58, 4.77, 7.56], [7.36, 7.15, 1.37], [9.67, 3.95, 0.25], [4.54, 6.33, 5.72], [0.32, 2.25, 2.98], [10.72, 4.09, 5.05], [6.31, 0.6, 2.57], [5.39, 2.87, 1.93], [7.08, 10.27, 7.05], [1.93, 2.32, 4.86], [7.97, 7.99, 6.72], [6.99, 6.71, 4.44], [10.25, 8.87, 6.74], [10.08, 6.07, 6.36], [6.04, 9.18, 9.81], [2.81, 10.83, 10.94], [9.11, 2.9, 6.67], [5.6, 3.81, 9.32], [7.7, 7.15, 8.95], [6.76, 1.15, 5.25], [6.26, 8.95, 2.57], [1.02, 3.93, 7.19], [10.05, 6.61, 0.58], [5.22, 8.15, 7.29], [7.39, 5.37, 10.8]], "Ta": [[3.95, 6.71, 7.59], [10.29, 4.2, 7.16], [1.44, 3.0, 8.95], [5.34, 0.29, 6.42], [1.61, 0.82, 3.24], [4.43, 10.51, 9.98], [3.18, 3.17, 6.21], [10.39, 5.91, 4.34], [4.96, 10.61, 2.91], [8.35, 1.96, 5.07], [6.27, 8.62, 0.53], [6.24, 5.03, 5.2], [8.77, 9.83, 6.14], [2.94, 7.82, 1.37], [8.89, 10.52, 10.23], [0.91, 11.04, 10.82], [4.22, 4.24, 2.03], [7.8, 7.91, 3.21], [1.74, 8.1, 9.15], [8.57, 5.37, 1.04], [7.11, 5.15, 8.92], [9.46, 7.35, 7.92]], "Ti": [[3.36, 6.16, 4.33], [6.41, 2.0, 9.23], [1.11, 3.67, 3.75], [4.03, 4.87, 9.74], [6.72, 8.63, 8.03], [10.72, 8.17, 1.13], [7.23, 2.23, 2.02], [1.14, 8.71, 4.1], [9.26, 2.58, 10.36]]}}, "density": {"method": "The volume that VASP's r²SCAN+rVV10 gave after the learned potential's quench.", "known_error": "It was 4% from the measured density (root mean square) in 45 oxide glasses and dense films.", "g_per_cm3": 6.63}, "thermal_conductivity": {"method": "Calculated by the harmonic theory of Allen and Feldman, in r²SCAN+rVV10 without spin, by our plane-wave PAW DFT code. That relaxed the cell's atoms again at its volume, to 0.003 eV/Å, and found its force constants by perturbation theory, at 500 eV and Γ. They were interpolated to 4×4×4 wavevectors, with the long-ranged forces of the Born charges. A mode's diffusivity sums its couplings to the others by the heat flux, and we gave that sum's delta function a Gaussian's standard deviation of 1.1 meV, which is four spacings of the lower half of the modes. The modes have Bose–Einstein statistics, and the structure is frozen at every temperature. Anharmonicity, the long free paths of sound waves, any electrons' heat and a film's interfaces are left out.", "known_error": "It usually reads low, and it failed its check on films. For about 55 bulk oxide glasses at room temperature, it gave a median 0.8 of the measured value, and 0.65 to 1.1 for eight in ten. About a quarter of those were measured as diffusivities, which we multiplied by our own heat capacities. For 19 oxide and nitride films the median was 0.8 too, but that range was 0.5 to 1.6, and it predicted the changes between one laboratory's films no better than assuming none. In–Zn and In–Ga–Zn oxides read 0.45 to 0.75, and no oxide of Hf or Zr could be checked. Other temperatures are nearly unchecked, and the cold values can be much lower still, as Si₃N₄'s was at 100 K.", "at_300_k_w_per_m_k": 0.702, "along_x_y_and_z_at_300_k_w_per_m_k": [0.704, 0.721, 0.682], "by_temperature_w_per_m_k": {"100 K": 0.348, "150 K": 0.479, "200 K": 0.576, "250 K": 0.648, "300 K": 0.702, "400 K": 0.774, "500 K": 0.817, "600 K": 0.843}}, "dielectric_response": {"method": "Perturbation theory in r²SCAN+rVV10 by our DFT code, on a shifted 2×2×2 mesh, with the ions' part from the harmonic modes at Γ. One soft mode can dominate that part in a cell.", "known_error": "These weren't themselves checked against measurements. In 356 oxide cells both constants were a median 2% above those of a method in VASP, whose static constant erred by about 25% against measured oxides. That one was 1.6 to 1.8 times too high for five of nine films with much La or Zr, and only 0.4 to 0.6 of the four highest measured constants, those of Nb₂O₅, SrTa₂O₆, LaLuO₃ and a bismuth borate.", "electronic_dielectric_constant": 4.51, "static_dielectric_constant": 19.6, "mean_born_charges_e": {"O": -2.51, "Ta": 6.26, "Ti": 5.06}}, "run_times": ["r²SCAN+rVV10 relaxation, perturbation theory with a field and Allen–Feldman sums in our DFT code (104 atoms): 512 s on 16 vCPUs (AMD EPYC)."]}